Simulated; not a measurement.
{"formula": "AcSnH", "space_group": "Cmcm", "property": "orbital make-up of the electronic states", "method": {"name": "r²SCAN, with Löwdin's projections of the states", "program": "our DFT code", "known_error": "In our tests on 61 crystals, our DFT code and VASP agreed within 0.05 eV on a centre and 1 point on a share nine times in ten, but another choice of orbitals often changes a share by 10 to 60% of itself, and typically moves a centre by 0.1 eV, or by 0.3 for an early metal's d and 0.7 for a metal's p."}, "notes": ["Our DFT code projects the states on free atoms' orbitals, made orthogonal by Löwdin's method, and our own script averages over energy, so counts and shares are approximate.", "A shell's centre is the mean energy of the middle 80% of its filled states, over all its element's atoms, and its marks are the means around their 10% and 90% points. Its count includes its share of the bonds, so a formally empty shell has one too.", "Energies are from the Fermi level, and states are counted down to −12 eV, or −17 for Ac 6d, Sn 5s and Sn 5p. A shell may have gaps between its marks, so its centre is a mean and needn't be a level. Weight in a distant band can pull a mark far out, and the centre too.", "Densities of states are of both spins, and are converged to about 5%, except beside narrow peaks and in dips. Those at the Fermi level are averaged over about 0.1 eV, so beside a steep edge they take in its tail.", "The rest of the states lies in shells that aren't named, such as most elements' outer s, or in no orbital, as between the atoms. Most metals' empty p shells aren't projected on, so their neighbours' counts and shares take in part of that weight.", "The d shell of Ac is wide enough to take in part of the neighbours' states, so its weight in the filled states and at the Fermi level can be too high.", "The f shell of Ac is empty in the free atom, so its count is mixed in from other states, and its weight in the filled states and at the Fermi level depends much on the projection.", "These states are calculated without spin–orbit coupling, which would split Sn 5p."], "structure": {"cell": {"a": 4.722, "b": 13.069, "c": 4.565}, "sites": [["Ac", "4c", 0, 0.1542, 0.25], ["Sn", "4c", 0, 0.4328, 0.25], ["H", "4c", 0, 0.742, 0.25]], "relaxed_in": "r²SCAN", "starting_structure": "a calculated one from the Alexandria database"}, "values": {"filled_shells": {"Ac 6d": {"electrons_per_atom": 2.1, "centre_eV": -3.45, "lower_mark_eV": -7.7, "upper_mark_eV": -1.0}, "Ac 5f": {"electrons_per_atom": 0.4, "centre_eV": -3.23, "lower_mark_eV": -7.0, "upper_mark_eV": -0.9}, "Sn 5s": {"electrons_per_atom": 1.3, "centre_eV": -7.86, "lower_mark_eV": -9.6, "upper_mark_eV": -4.9}, "Sn 5p": {"electrons_per_atom": 2.7, "centre_eV": -2.83, "lower_mark_eV": -8.0, "upper_mark_eV": -1.3}, "H 1s": {"electrons_per_atom": 1.1, "centre_eV": -4.64, "lower_mark_eV": -5.5, "upper_mark_eV": -2.7}}, "states_at_the_fermi_level_per_eV_per_atom": 0.21, "mean_states_per_eV_per_atom_in_ranges_from_the_fermi_level": {"−1.5 to 0 eV": 0.19, "−0.3 to 0 eV": 0.12, "0 to 0.3 eV": 0.3, "0 to 1.5 eV": 0.49}, "shares_at_the_fermi_level_percent": {"Ac 6d": 59, "Sn 5p": 24, "Ac 5f": 9, "Sn 5s": 3, "H 1s": 1, "the rest": 4}, "states_at_the_fermi_level_per_eV_per_atom_of_its_element": {"Ac 6d": 0.37, "Ac 5f": 0.056, "Sn 5s": 0.019, "Sn 5p": 0.15, "H 1s": 0.009}}, "ground_state": {"method": "r²SCAN", "program": "our DFT code", "energy_above_hull_meV_per_atom": 0, "magnetic_order": "none"}, "notes_on_the_results": {"notes": ["Within 1.5 eV of the Fermi level the density of states, per eV and atom and averaged over about 0.1 eV, is highest (0.78) at +1.45 eV. Within 1.5 eV of the Fermi level it is lowest (0.098) at −0.30 eV."]}, "run_times": {"this_property": ["Our DFT code, r²SCAN single point with density of states (6 atoms, 8×8×8 k-mesh, 15×15×15 k-mesh for the density of states): 31 s on 16 vCPUs (Intel Xeon)."]}}